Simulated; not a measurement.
{"formula": "CaMgSi", "space_group": "Pnma", "property": "sound speeds, the Debye temperature, and rough estimates of the thermal conductivity", "method": {"name": "Christoffel's equation for sound, starting from the crystal as relaxed in SCAN", "program": "VASP 6.6.1", "run_in": "SCAN", "by_quantity": ["Debye temperature, longitudinal speed of sound, transverse speed of sound: SCAN, from the elastic constants"], "in_general": "The elastic constants, from strained cells in the ground state's own method, give the speeds and the Debye temperature. Cahill's model gives the conductivity of a glass, and Slack's formula a rough one for the crystal, with no scattering calculated and the anharmonicity guessed from Poisson's ratio. In our test on 51 measured crystals, with r²SCAN's elastic constants, Slack's was typically off by a factor of 2.6, either way. The ground state's own program gives the stresses. Our own scripts fit the elastic constants to them, and apply the published formulas."}, "structure": {"cell": {"a": 7.452, "b": 4.409, "c": 8.236}, "sites": [["Ca", "4c", 0.0186, 0.25, 0.1811], ["Mg", "4c", 0.1437, 0.25, 0.5638], ["Si", "4c", 0.2716, 0.25, 0.8855]], "relaxed_in": "SCAN", "starting_structure": "a measured one from the Crystallography Open Database"}, "values": {"longitudinal_sound_speed_of_a_polycrystal_in_km/s": 7.11, "shear_sound_speed_of_a_polycrystal_in_km/s": 4.46, "Debye_mean_of_the_sound_speeds_in_km/s": 4.89, "highest_sound_speed_in_any_direction_in_km/s": 7.57, "lowest_sound_speed_in_any_direction_in_km/s": 3.9, "acoustic_impedance_of_a_polycrystal_in_MRayl": 16.1, "Debye_temperature_from_the_elastic_constants_in_K": 516, "least_lattice_thermal_conductivity_at_300_K_by_Cahill's_model_in_W/(m_K)": 0.95, "lattice_thermal_conductivity_at_300_K_by_Slack's_formula_in_W/(m_K)": 17.5}, "notes_on_the_results": {"notes": ["Sound, from the elastic constants by VASP's SCAN: in a polycrystal 7.11 km/s lengthwise and 4.46 in shear, from a bulk modulus of 54.7 GPa, a shear modulus of 45.1 GPa and a density of 2.27 g/cm³. Its acoustic impedance is 16.1 MRayl.", "The three waves' speeds in km/s are 7.22, 4.52 and 4.34 along a; 7.32, 4.91 and 4.52 along b; 6.46, 4.91 and 4.34 along c. Over all directions they range from 3.90 to 7.57.", "Debye temperature: 516 K, from a mean speed of 4.89 km/s, which is over the single crystal's directions and weights the slowest waves most.", "Cahill's model gives 0.95 W/(m K) at 300 K for the conductivity that its lattice would have as a glass, which is roughly the least that it could have.", "Slack's formula gives 18 W/(m K) at 300 K, for 12 atoms in the primitive cell and a Grüneisen parameter of 1.20, which is only guessed from Poisson's ratio, 0.18. No scattering of phonons was calculated."]}, "run_times": {"this_calculation": ["The learned potential PET-OMat, finite-difference Hessian to precondition DFT's relaxation, 6 runs (12 atoms): 14 s each on 4 vCPUs (AMD EPYC), summing to 84 s.", "VASP, SCAN relaxation in a fixed cell for the elastic constants, 6 runs (12 atoms, 728 k-points): from 6.9 min (2 steps) to 14 min (4 steps) on 32 vCPUs, summing to 59 min.", "Together these used 32 vCPU-hours."]}}